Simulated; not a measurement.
{"formula": "Nb6CoAs2", "space_group": "P-62m", "property": "Bader charges", "method": {"name": "r²SCAN, with Bader's analysis of the density", "program": "our DFT code", "known_error": "In our tests on over 100 crystals, our DFT code's and VASP's mean charges of an element differed by 0.01 e in the median, and by about 0.3 e at most, in perchlorates, where our DFT code's match a calculation with all the electrons."}, "notes": ["Sites are numbered by element in the order of the structure's list, and are given only where an element's atoms differ by 0.05 e or more.", "A Bader charge is not an oxidation state: in a salt it's usually smaller, and in an alloy it also counts how the atoms share the space.", "Our own script averages the atoms' charges, and gives any maximum of the density on a bond between two like atoms of a non-metal or metalloid to those atoms.", "Electrons between the atoms, as in an electride, count as an atom's unless the density has a maximum there.", "The remaining notes are on the crystal's structure and ground state.", "r²SCAN puts the magnetic metals Cr, Fe and Co too low in energy beside many of their compounds, so one that has been made can seem unstable, most of all where that element is among its competing phases."], "structure": {"cell": {"a": 7.039, "c": 3.468}, "sites": [["Nb", "3f", 0.4111, 0, 0], ["Nb", "3g", 0.7529, 0, 0.5], ["Co", "1a", 0, 0, 0], ["As", "2d", "1/3", "2/3", 0.5]], "relaxed_in": "r²SCAN", "starting_structure": "a calculated one from the Alexandria database"}, "values": {"mean_charges_e": {"Nb": 0.73, "Co": -1.43, "As": -1.49}, "charges_of_unlike_sites_e": {"Nb1": 0.77, "Nb2": 0.7}, "mean_basin_volumes_Å3": {"Nb": 15.6, "Co": 15.2, "As": 19.9}}, "ground_state": {"method": "r²SCAN", "program": "our DFT code", "energy_above_hull_meV_per_atom": 48, "magnetic_order": "none"}, "run_times": {"this_property": ["Our DFT code, r²SCAN single point with Bader charges (9 atoms, 686 k-points): 33 s on 4 vCPUs (AMD EPYC)."]}}